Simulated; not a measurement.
{"formula": "Mo3Fe", "space_group": "Cmmm", "property": "altermagnetism and spin splitting", "method": {"name": "r²SCAN", "program": "dft", "known_error": "Its classing of a given order agreed with a second analysis for all 137 antiferromagnets in our tests, so it is as sure as the calculated order and structure."}, "notes": ["The remaining notes are on the crystal's structure and ground state.", "r²SCAN puts the magnetic metals Cr, Fe and Co too low in energy beside many of their compounds, so one that has been made can seem unstable, most of all where that element is among its competing phases.", "r²SCAN can give a metal moments that are too large, or that the real one lacks, and can choose the wrong order."], "structure": {"cell": {"a": 3.147, "b": 4.322, "c": 8.681}, "sites": [["Mo", "2a", 0, 0, 0], ["Mo", "4l", 0, 0.5, 0.2594], ["Fe", "2d", 0, 0, 0.5]], "relaxed_in": "r²SCAN", "starting_structure": "a calculated one from the Alexandria database"}, "values": {"is_altermagnet": false, "largest_spin_moment_within_a_sphere_μB": 2.76}, "ground_state": {"method": "r²SCAN", "program": "dft", "energy_above_hull_meV_per_atom": 83, "magnetic_order": "antiferromagnetic"}, "notes_on_the_results": {"notes": ["In the calculated order, spins are parallel out to 8.64 Å, and opposed in all of the Fe–Fe pairs at 8.68 Å and in all at 9.08 Å. The real crystal's pattern can be another.", "It isn't an altermagnet, since a translation takes one spin's atoms to the other's, which makes the two spins' bands the same at every k-point. None of the orders that were searched is one."]}}